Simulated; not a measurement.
{"formula": "BaAgS2", "space_group": "P4/mmm", "property": "orbital make-up of the electronic states", "method": {"name": "r²SCAN+rVV10, with Löwdin's projections of the states", "program": "our DFT code", "known_error": "In our tests on 61 crystals, our DFT code and VASP agreed within 0.05 eV on a centre and 1 point on a share nine times in ten, but another choice of orbitals often changes a share by 10 to 60% of itself, and typically moves a centre by 0.1 eV, or by 0.3 for an early metal's d and 0.7 for a metal's p."}, "notes": ["Our DFT code projects the states on free atoms' orbitals, made orthogonal by Löwdin's method, and our own script averages over energy, so counts and shares are approximate.", "A shell's centre is the mean energy of the middle 80% of its filled states, over all its element's atoms, and its marks are the means around their 10% and 90% points. Its count includes its share of the bonds, so a formally empty shell has one too.", "Energies are from the Fermi level, and states are counted down to −12 eV, or −17 for Ba 5p and S 3p. A shell may have gaps between its marks, so its centre is a mean and needn't be a level. Weight in a distant band can pull a mark far out, and the centre too.", "Densities of states are of both spins, and are converged to about 5%, except beside narrow peaks and in dips. Those at the Fermi level are averaged over about 0.1 eV, so beside a steep edge they take in its tail.", "The rest of the states lies in shells that aren't named, such as most elements' outer s, or in no orbital, as between the atoms. Most metals' empty p shells aren't projected on, so their neighbours' counts and shares take in part of that weight.", "The empty d shell of Ba is projected on for the shares, and not for the counts.", "The d shell of Ba is wide enough to take in part of the neighbours' states, so its weight at the Fermi level can be too high.", "These states are calculated without spin–orbit coupling, which would split Ba 5p."], "values": {"filled_shells": {"Ag 4d": {"electrons_per_atom": 9.6, "centre_eV": -4.16, "lower_mark_eV": -5.2, "upper_mark_eV": -2.4}, "Ba 5p": {"electrons_per_atom": 6.0, "centre_eV": -11.82, "lower_mark_eV": -12.8, "upper_mark_eV": -11.0}, "S 3p": {"electrons_per_atom": 5.1, "centre_eV": -1.83, "lower_mark_eV": -4.8, "upper_mark_eV": -0.5}}, "states_at_the_fermi_level_per_eV_per_atom": 0.26, "mean_states_per_eV_per_atom_in_ranges_from_the_fermi_level": {"−1.5 to 0 eV": 1.06, "−0.3 to 0 eV": 0.42, "0 to 0.3 eV": 0.18, "0 to 1.5 eV": 0.12}, "shares_at_the_fermi_level_percent": {"S 3p": 78, "Ag 4d": 12, "Ba 5d": 2, "the rest": 8}, "states_at_the_fermi_level_per_eV_per_atom_of_its_element": {"Ag 4d": 0.12, "Ba 5d": 0.021, "S 3p": 0.41}}, "structure": {"cell": {"a": 4.963, "c": 4.171}, "sites": [["Ag", "1a", 0, 0, 0], ["Ba", "1d", 0.5, 0.5, 0.5], ["S", "2f", 0, 0.5, 0]], "relaxed_in": "r²SCAN+rVV10", "starting_structure": "a calculated one from the Alexandria database"}, "ground_state": {"method": "r²SCAN+rVV10", "program": "our DFT code", "energy_above_hull_meV_per_atom": 58, "magnetic_order": "none"}, "notes_on_the_results": {"notes": ["Within 1.5 eV of the Fermi level the density of states, per eV and atom and averaged over about 0.1 eV, is highest (1.75) at −1.10 eV. It stays above half of that from −1.93 to −0.43 eV, which reaches beyond those 1.5 eV. Within 1.5 eV of the Fermi level it is lowest (0.088) at +1.30 eV."]}, "run_times": {"this_property": ["Our DFT code, r²SCAN+rVV10 single point with density of states, 2 runs (4 atoms, 441 k-points, 2,704-point k-mesh for the density of states): 29 to 31 s each on 4 vCPUs (Intel Xeon).", "Of these, the runs added for the analysis of the shells (methods run: r²SCAN+rVV10) used 1.9 vCPU-minutes.", "Of these, the runs added for the analysis of the Fermi level (methods run: r²SCAN+rVV10) used 2.1 vCPU-minutes.", "A calculation may also rest on runs that weren't added for it."]}}